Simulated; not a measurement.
{"series": "Reduction of M(V) with 5 × fluoride, at a net charge of −1, to M(IV), with no proton", "what_changes": "the element M", "about": "These values are gathered from the members' own records, and the series may have further members that aren't given here. A pair of members is compared in the methods that have both. The methods disagree on it if two put it in opposite orders, each by more than any stated margin, and it's otherwise too close to tell if one is within that margin. Signs are counted likewise. A percentage is null where the mean size is within the margin. Agreement between methods doesn't show that they're right.", "quantities": [{"quantity": "standard potential against the hydrogen electrode, in V, with no outer waters", "methods_and_checks": ["Single points in def2-TZVPD and SMD water, with any CCSD(T) in a local approximation (DLPNO) and near its basis limit, on B3LYP-D4's structures and vibrations of the lowest forms that a learned potential proposed, at 25 °C. Each species' form was chosen by ωB97M-V, allowing for outer waters, and so needn't be its lowest without them, or in another method. Against 76 potentials that were measured, or follow from measured constants, ωB97M-V's values with no outer waters were 0.47 V off on average (83% of their mean size), with a mean error of +0.43. The other methods' average misses were: PBE0-D3(BJ) 0.36, r²SCAN-D4 0.27, LC-ωPBE-D3(BJ) 0.44, CCSD(T) 0.29 (on 12). Between like-charged cases that differ only in the ion or the ligand, the 104 changes were off by 29% of their measured mean size, and 99% of the 83 of 0.2 V or more had the right sign. Within one oxidation state, the 46 changes were off by 18% of their measured mean size, and 100% of the 35 of 0.2 V or more had the right sign. The check of ωB97M-V, whose marks were 0.3 V, 50% and 85%, was missed."], "members": [{"member": "V", "note": "[VF₅(OH)]⁻ + e⁻ ⇌ [VF₅(OH)]²⁻.", "ωB97M-V": 1.77, "PBE0-D3(BJ)": 1.33, "r²SCAN-D4": 0.59, "LC-ωPBE-D3(BJ)": 1.6}, {"member": "Mo", "note": "[MoF₅(OH)]⁻ + e⁻ ⇌ [MoF₅(OH)]²⁻.", "ωB97M-V": 0.37, "PBE0-D3(BJ)": 0.05, "r²SCAN-D4": -0.26, "LC-ωPBE-D3(BJ)": 0.26}], "agreement": {"margin": 0.05, "all methods": {"on_each_member's_sign": {"agree": 1, "disagree": 1}, "on_each_pair's_order": {"agree": 1, "disagree": 0}}, "PBE0-D3(BJ) against ωB97M-V": {"on_each_member's_sign": {"agree": 1, "disagree": 0, "too_close_to_tell": 1}, "on_each_pair's_order": {"agree": 1, "disagree": 0}, "mean_difference": -0.38, "mean_absolute_difference_as_percent_of_the_mean_size": 35.5, "mean_absolute_difference_in_changes_between_members_as_percent_of_their_mean_size": 8.6}, "r²SCAN-D4 against ωB97M-V": {"on_each_member's_sign": {"agree": 1, "disagree": 1}, "on_each_pair's_order": {"agree": 1, "disagree": 0}, "mean_difference": -0.905, "mean_absolute_difference_as_percent_of_the_mean_size": 84.6, "mean_absolute_difference_in_changes_between_members_as_percent_of_their_mean_size": 39.3}, "LC-ωPBE-D3(BJ) against ωB97M-V": {"on_each_member's_sign": {"agree": 2, "disagree": 0}, "on_each_pair's_order": {"agree": 1, "disagree": 0}, "mean_difference": -0.14, "mean_absolute_difference_as_percent_of_the_mean_size": 13.1, "mean_absolute_difference_in_changes_between_members_as_percent_of_their_mean_size": 4.3}}}]}